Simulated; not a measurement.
{"film": "amorphous InGaZnO₄", "defect": "an oxygen vacancy", "series": "Oxygen vacancies in amorphous InGaZnO₄, from site to site", "method": "Plane-wave PAW DFT in our DFT code, at the one k-point (¼, ¼, ¼) and at the film's own fixed lattice. r²SCAN found the structures, with the middle of a smooth cutoff at 330 eV in the searches and then at 540 eV. HSE06, DD-PBE0 and HISS are single points at those structures, at 510 eV. DD-PBE0 has 1/ε∞ = 0.276 of exact exchange, by the film's calculated ε∞, and HISS is a double range-separated hybrid. An even number of electrons was relaxed without spin, and then tested for a lower magnetic state in r²SCAN, but in the hybrids only at saddles with a narrow gap. \"HSE06, relaxed\" is no single point, but has each structure converged again in HSE06. At each charge DFT relaxed starting structures about the site, and for a full shell that stayed there a learned potential proposed more. The lowest form at the site was taken, which needn't be the lowest in the cell. Where hops were searched, it then settled, step by step, into any lower minimum that it reaches with its electrons kept, either over less than 0.2 eV or, if that minimum is no hop away, by a way no higher than its lowest hop. Values are for the settled form unless they say otherwise. A vacancy lies at that O site of the perfect film which is left over when all O are matched to those by the least movement, so it can move while trapped electrons stay on some of the same metals. An ionised one often settles at another site, and its main level then includes that move. Annealing, which wasn't done, would let an ionised one find lower sites and the glass close up further about it, and so raise its levels. A formation energy has the Fermi level at the conduction edge, counts O from ½O₂ and H from ½H₂ at rest, and has Kumagai and Oba's correction for a charge's images. A level (q/q′) is the Fermi level at which those charges tie. Levels are counted from the same method's conduction edge in the perfect cell, with its atoms at rest, so a negative one is in the gap and a positive one in the band. That edge is at Γ, from a 2×2×2 mesh. Electrons that spread over more than a quarter of the atoms are the band's, and give no value. Atoms' shares and charges, lengths and harmonic wavenumbers are r²SCAN's. A free energy adds the ideal gas and three modes for each atom that comes or goes, and no other change in the film's vibrations or edges. To see whether the glass itself had relaxed, each full shell's form was undone, with any missing O put back in the best of up to 25 holes. A form one hop away wasn't, and may include such a gain. It's the end of one of the lowest few hops, and others may end lower. In, Ga and Zn count as bonded to O within 2.65, 2.35 and 2.5 Å, and to H within 2.45, 2.2 and 2.25. A bond to O is broken or made if it passes that by 0.15 Å on both sides. Coordinates are in Å from the O, the vacant site, the H or the middle of two H.", "film's_making": "The film is modelled by 8 cubic, periodic and stoichiometric cells of 168 atoms, with no surface and no hydrogen of their own. A learned potential cooled each from a melt, at 10 K/ps from 1,900 to 700 K, at no pressure. r²SCAN relaxed the cells to zero pressure, though a cube keeps a shear stress of about 1 GPa, and aged them: it put a vacancy (neutral, and +2) or a proton at each O, or a hydride beside each metal atom, relaxed, undid that and relaxed again, and kept any form that was over 0.04 eV lower with no O–O or metal–metal bond. A wider search can still find lower ones. A sputtered or ALD film isn't made so, and its structure may differ.", "known_errors": "At 34 sites r²SCAN's search was repeated with twice the effort and another seed. Of their 60 forms, 49 kept their energy within 0.05 eV. Seven came out lower, by up to 0.4 eV (about 30% of r²SCAN's gap), and four higher, by up to 0.75. Forms in five compositions were relaxed again in cells eight times as large, in r²SCAN at the lower cutoff and with no new search. Some bare vacancies then gave their electrons to the band, and fell by 0.4 to 1.5 eV (30% of r²SCAN's gap or more), so the small cell can hold forms that a film wouldn't. They were all three neutral ones whose filled level lay within 0.3 eV of the conduction edge, three of 13 from there to 0.7, and seven of nine at +1 within 0.6, but none of 13 deeper forms. With electrons kept at the defect, 39 levels moved by 0.05 eV (root mean square; 4% of that gap), and 81 formation energies by 0.06, but 20 others, in which more than five atoms move over 0.5 Å, by 0.18 (15%). At the same structures, 16 r²SCAN levels differed in VASP by 0.04 eV, and 40 formation energies by 0.07 (root mean squares; 3 and 5% of the gap). From each method's conduction edge, 29 levels lay on average 0.57 eV higher in r²SCAN than in the RPA with G₀W₀'s edge, and 0.40 higher in HSE06 (19 and 14% of G₀W₀'s gap). DD-PBE0's and HISS's differed from the RPA's by 2 and 5% of it (root mean squares), though their gaps are 17% wider. Where the ionised vacancy barely stays at its site, how far it settles depends on the search. ", "lab_check": "We found no measured thermodynamic level or formation energy of this defect in an amorphous film, so those and their trends with composition are unchecked. In crystalline ZnO, each method makes the vacancy deep, with no stable +1 charge, as is observed. Its filled level's depth there was 32% (1.0 eV) less than its absorption peak's energy in HSE06, which misses our bar of 0.8 eV, and 9 to 11% less in DD-PBE0 and HISS. With no bar set, 53 neutral vacancies' filled levels in amorphous InGaZnO₄ were compared with the mean optical depths of states in two sorts of transistor, which were put down to vacancies only by comparison with DFT. On average HSE06's were 17 and 31% too shallow, DD-PBE0's 36 and 13% too deep, and HISS's within 15%. HSE06's gap of amorphous InGaZnO₄ is 21% under measured ones, and DD-PBE0's and HISS's are 8 to 9% over.", "cell": {"atoms": "In24 Ga24 Zn24 O96", "side_Å": 12.93, "film's_density_g/cm³": 5.84}, "site": "cell 1, site 94 (In3), an O that was chosen at random, apart from its cell's others", "that_O_in_the_perfect_film": {"its_metals_(and_how_many_O_each_has)": "In at 2.05 Å (5 O), In at 2.06 Å (5 O), In at 2.12 Å (5 O)", "Bader_charge_e": -1.28, "electron's_potential_energy_over_the_mean_at_O_eV": 0.17, "atoms_within_3.5_Å_xyz": "O 0.00 0.00 0.00; In 0.17 1.89 0.77; In -1.61 -0.49 -1.19; In 1.76 -1.16 -0.20; O 0.63 0.85 2.60; O 0.70 -2.42 -1.41; Zn 0.93 1.42 -2.40; O 2.48 0.36 -1.54; O -2.86 -0.37 0.59; O 0.25 2.73 -1.18; O 1.32 -2.16 1.67; O -0.51 0.28 -3.03; In -0.03 -1.12 2.88; O -2.54 1.48 -1.37; O -1.29 -2.47 1.98; O -1.81 2.84 0.84"}, "cell's_gap_eV": {"r²SCAN": 1.29, "HSE06": 2.4, "DD-PBE0": 3.35, "HISS": 3.29, "HSE06, relaxed": 2.44}, "calculated_static_permittivity_in_the_correction": 13.1, "charges": [{"charge": "+2", "starting_structures": "26, of which 2 went to another place or bonding", "film's_change": {"furthest_move": "O by 1.23 Å", "move_over_0.5_Å": "4 O and 1 Zn", "bonds_broken": "2 In–O, 1 Ga–O and 2 Zn–O", "bonds_made": "3 In–O and 2 Zn–O"}, "atoms_within_3.5_Å_xyz": "O -0.14 -1.81 -0.90; O 1.73 0.82 -0.74; In 0.35 1.95 0.59; In -1.74 -0.56 -1.24; In 1.78 -1.27 -0.39; O 0.52 0.81 2.35; O -2.76 -0.38 0.65; O 1.35 -2.10 1.60; Zn 0.82 1.53 -2.45; O -0.59 0.33 -2.99; O 0.11 2.88 -1.28; In 0.02 -1.17 2.93; O -2.58 1.44 -1.29; O -1.72 2.81 0.84; Ga -2.93 1.40 1.26; O -1.23 -2.53 2.07", "formation_energy_eV": {"r²SCAN": 2.99, "HSE06": 3.13, "DD-PBE0": 3.97, "HISS": 4.09, "HSE06, relaxed": 3.18}, "of_which_the_images'_correction_in_r²SCAN_eV": 0.3, "a_lower_form_one_hop_away": {"hop": "the vacancy moves", "barrier_in_r²SCAN_eV": 0.46, "formation_energy_eV": {"r²SCAN": 2.37, "HSE06": 2.51, "DD-PBE0": 3.35, "HISS": 3.5, "HSE06, relaxed": 2.54}}}, {"charge": "+1", "starting_structures": "7, of which 3 gave electrons to the conduction band", "trapped_electrons": {"of_the_highest_filled_level": "In with 4 O has 23% (and gains 0.44 e), In with 5 O has 6% (and gains 0.12 e)", "closest_of_those_metals": "In–In at 3.45 Å, against 3.56 in the perfect film"}, "film's_change": {"furthest_move": "O by 0.92 Å", "move_over_0.5_Å": "1 O", "bonds_broken": "1 Zn–O", "bonds_made": "1 In–O"}, "trapped_electrons'_Kohn–Sham_level_eV": {"r²SCAN": -0.54, "HSE06": -1.05, "DD-PBE0": -1.88, "HISS": -1.54, "HSE06, relaxed": -1.07}, "formation_energy_eV": {"r²SCAN": 3.58, "HSE06": 3.64, "DD-PBE0": 4.12, "HISS": 4.49, "HSE06, relaxed": 3.67}, "of_which_the_images'_correction_in_r²SCAN_eV": 0.11}, {"charge": "0", "starting_structures": "38, of which 8 gave electrons to the conduction band", "trapped_electrons": {"of_the_highest_filled_level": "In with 4 O has 18% (and gains 0.65 e), In with 5 O has 10% (and gains 0.31 e)", "closest_of_those_metals": "In–In at 3.11 Å, against 3.56 in the perfect film"}, "film's_change": {"furthest_move": "O by 0.45 Å", "bonds_made": "1 In–O"}, "atoms_within_3.5_Å_xyz": "In 0.13 1.64 0.59; In -1.37 -0.49 -1.10; In 1.81 -0.97 -0.05; O 0.46 -2.06 -1.24; O 0.58 0.74 2.56; O -2.79 -0.39 0.60; O 2.42 0.43 -1.55; O 1.31 -2.12 1.69; O 0.23 2.78 -1.26; Zn 0.93 1.54 -2.51; O -0.48 0.32 -3.04; O -2.51 1.45 -1.37; In -0.06 -1.19 3.00; O -1.28 -2.49 1.98; O -1.79 2.82 0.82; Ga -2.95 1.39 1.23", "trapped_electrons'_Kohn–Sham_level_eV": {"r²SCAN": -0.68, "HSE06": -1.27, "DD-PBE0": -2.1, "HISS": -1.75, "HSE06, relaxed": -1.38}, "formation_energy_eV": {"r²SCAN": 3.42, "HSE06": 3.25, "DD-PBE0": 3.34, "HISS": 3.85, "HSE06, relaxed": 3.25}}], "level_(+2/0)_from_the_conduction_edge_eV": {"r²SCAN": 0.22, "HSE06": 0.06, "DD-PBE0": -0.31, "HISS": -0.12, "HSE06, relaxed": 0.04}, "that_level_with_the_lower_forms_one_hop_away_eV": {"r²SCAN": 0.53, "HSE06": 0.37, "DD-PBE0": 0.0, "HISS": 0.17, "HSE06, relaxed": 0.35}, "stable_charge_at_the_conduction_edge,_before_any_hop": {"r²SCAN": "+2", "HSE06": "+2", "DD-PBE0": "0", "HISS": "0", "HSE06, relaxed": "+2"}, "those_methods_agree_on_it": false, "levels_with_every_charge_at_the_chosen_site_eV": {"(+2/+1)": {"r²SCAN": 0.58, "HSE06": 0.51, "DD-PBE0": 0.14, "HISS": 0.39, "HSE06, relaxed": 0.49}, "(+1/0)": {"r²SCAN": -0.15, "HSE06": -0.38, "DD-PBE0": -0.77, "HISS": -0.64, "HSE06, relaxed": -0.42}}, "correlation_energy_U_there,_the_second_electron's_level_less_the_first's_eV": {"r²SCAN": -0.74, "HSE06": -0.89, "DD-PBE0": -0.92, "HISS": -1.04, "HSE06, relaxed": -0.91}, "notes": ["At charge +1, in r²SCAN, the highest filled level lies over the conduction edge or within 0.6 eV of it, so in a larger cell the band may take its electrons.", "At charge 0, r²SCAN's search found a way under 0.2 eV high on which it gives electrons to the conduction band.", "In HISS, the other charge is the stable one after that hop."], "note_on_the_runs": "A run of rough relaxations has up to four, with the time of all and the steps of the longest.", "run_times": ["rough r²SCAN relaxations of a search, in our DFT code, 24 runs (167 to 168 atoms): 51 to 481 s each on 4 vCPUs (AMD EPYC, Intel Xeon).", "relaxations with a learned potential, and not DFT, 2 runs (167 atoms): 6 to 7 s each on one shared H100.", "rough r²SCAN relaxations of a search, in our DFT code, 9 runs (167 to 168 atoms): 56 to 522 s each on 8 vCPUs (AMD EPYC).", "r²SCAN relaxation and single point, in our DFT code, 4 runs (167 to 168 atoms): 145 to 1,040 s each on 8 vCPUs (AMD EPYC, Intel Xeon).", "single points in HSE06, DD-PBE0, HISS, with the search for lower states, in our DFT code, 4 runs (167 to 168 atoms): 40 to 147 s each on one H200.", "HSE06 relaxation and single point, in our DFT code, 4 runs (167 to 168 atoms): 20 to 53 s each on one H200.", "the molecule O₂ in each method, in our DFT code (2 atoms): 231 s on 8 vCPUs (AMD EPYC).", "r²SCAN force constants by finite differences, in our DFT code (168 atoms): 167 s on 8 vCPUs (AMD EPYC).", "single points in r²SCAN, HSE06, DD-PBE0, HISS, with the search for lower states, in our DFT code (168 atoms): 117 s on one H200.", "single points in HSE06, with the search for lower states, in our DFT code (168 atoms): 53 s on one H200."]}